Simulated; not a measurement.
{"formula": "K2SO3", "space_group": "P-3m1", "property": "Seebeck coefficient against doping and temperature", "of": {"carriers": "holes"}, "method": {"name": "Boltzmann equation at a constant relaxation time, on r²SCAN's bands with spin–orbit coupling", "program": "The DFT code and BoltzTraP2 26.3.1", "known_error": "In our only tests with gaps over 1 eV in r²SCAN, on three oxides and TiCoSb, whose gaps reach 2.2 eV, it fell short of all 14 measured coefficients, typically by a third."}, "notes": ["BoltzTraP2 interpolated the bands from 82 k-points that symmetry leaves distinct, and misses further points near the edges by about 1 meV.", "Each mass is that of one parabolic band with as many holes and the same conductivity or Seebeck coefficient.", "The values without an axis are for grains of all orientations side by side.", "While one sign of carrier conducts, the coefficient depends on how the relaxation time changes with energy, and not on its length. The second set of values has scattering in proportion to the density of states, which in doped crystals missed measurements by more, nearly always falling short, and sometimes had the wrong sign.", "Doping only moves the Fermi level in the static crystal's bands, which is crude at 10²¹ per cm³. Phonon drag and polarons are left out, and whether the crystal can be so doped or so heated isn't calculated.", "The remaining notes are on the crystal's structure and ground state.", "The gap in r²SCAN is typically 20 to 30% too narrow, by our tests."], "caution": "Some of these results are doubtful; see the notes after them.", "structure": {"cell": {"a": 5.945, "c": 6.953}, "sites": [["K", "1a", 0, 0, 0], ["K", "1b", 0, 0, 0.5], ["K", "2d", "1/3", "2/3", 0.1724], ["S", "2d", "1/3", "2/3", 0.6795], ["O", "6i", 0.1973, 0.8027, 0.7682]], "relaxed_in": "r²SCAN", "starting_structure": "a calculated one from the Materials Project"}, "values": {"net_doping_per_cm3": [1e+18, 1e+19, 1e+20, 1e+21], "seebeck_coefficient_microvolt_per_K": {"300 K": [745, 546, 349, 160], "600 K": [821, 622, 424, 229], "900 K": [850, 652, 453, 255]}, "seebeck_coefficient_with_scattering_by_density_of_states_microvolt_per_K": {"300 K": [706, 507, 310, 118], "600 K": [800, 602, 405, 216], "900 K": [865, 666, 469, 277]}, "seebeck_coefficient_by_axis_microvolt_per_K": {"a": {"300 K": [731, 532, 334, 139], "600 K": [798, 600, 402, 206], "900 K": [833, 635, 436, 239]}, "c": {"300 K": [857, 659, 462, 272], "600 K": [890, 691, 492, 289], "900 K": [888, 689, 490, 288]}}, "conductivity_over_relaxation_time_1e18_per_ohm_m_s": {"300 K": [0.0032, 0.032, 0.31, 2.8], "600 K": [0.0023, 0.023, 0.23, 2.2], "900 K": [0.0019, 0.019, 0.19, 1.8]}, "conductivity_over_relaxation_time_by_axis_1e18_per_ohm_m_s": {"a": {"300 K": [0.0042, 0.042, 0.42, 3.6], "600 K": [0.0026, 0.026, 0.26, 2.4], "900 K": [0.002, 0.02, 0.2, 1.8]}, "c": {"300 K": [0.0011, 0.011, 0.11, 1.3], "600 K": [0.0017, 0.017, 0.17, 1.8], "900 K": [0.0018, 0.018, 0.18, 1.8]}}, "fermi_level_below_the_valence_band_top_eV": {"300 K": [-0.17, -0.11, -0.05, 0.02], "600 K": [-0.39, -0.27, -0.15, -0.03], "900 K": [-0.63, -0.45, -0.27, -0.09]}, "conductivity_mass_in_electron_masses": {"300 K": [8.9, 8.9, 8.9, 9.9], "600 K": [12, 12, 12, 13], "900 K": [15, 15, 15, 15]}, "seebeck_mass_in_electron_masses": {"300 K": [7.0, 7.0, 7.0, 6.7], "600 K": [6.3, 6.3, 6.3, 6.1], "900 K": [5.3, 5.3, 5.3, 5.1]}, "highest_power_factor_over_relaxation_time_1e10_W_per_m_K2_s": {"300 K": 7.3, "600 K": 11, "900 K": 12}, "doping_at_that_power_factor_per_cm3": {"300 K": 9e+20, "600 K": 1e+21, "900 K": 1e+21}, "seebeck_coefficient_at_that_power_factor_microvolt_per_K": {"300 K": 168, "600 K": 229, "900 K": 255}, "gap_of_these_bands_eV": 5.36}, "ground_state": {"method": "r²SCAN", "program": "dft", "energy_above_hull_meV_per_atom": 86, "magnetic_order": "none"}, "notes_on_the_results": {"notes": ["The holes are so heavy that they may hop rather than move in bands, which the calculation assumes.", "The bands have a gap of 5.36 eV, against a gap of 5.36 eV without spin–orbit coupling.", "Within 0.3 eV of their top, the valence bands have maxima at A (one valley) and at H (2 valleys, 0.12 eV lower). Valleys with a barrier of under 15 meV between them count as one.", "The highest power factor is sought among the dopings of 10¹⁷ to 10²¹ per cm³ that give the coefficient the carriers' own sign, and leave the Fermi level within 0.5 eV of the gap. At 600 and 900 K it is still rising at one of those limits."]}, "run_times": {"this_property": ["r²SCAN+SOC single point with band energies, 2 runs (12 atoms, 4×4×4 k-mesh): 8 s (bands at 31 k-points) and 26 s (bands at 91 k-points) on 16 vCPUs (Intel Xeon).", "BoltzTraP2, band interpolation and Boltzmann transport (12 atoms, 8 bands, 82 irreducible k-points): 4 s on 4 vCPUs (Intel Xeon).", "BoltzTraP2, band interpolation and search for valleys (12 atoms, 8 bands, 82 irreducible k-points): 2 s on 4 vCPUs (Intel Xeon).", "Together these used 9.5 vCPU-minutes."]}}